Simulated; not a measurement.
{"formula": "AgBiSn2Se4", "space_group": "P2/m", "property": "optical response and colour of a metal", "method": {"name": "r²SCAN+rVV10", "program": "dft", "known_error": "In our tests on 21 metals, its reflectance near 633 nm missed the measured one by 4 percentage points in the median, but by 19 to 28 in copper, TiN and AuAl₂, and in an earlier test by 38 in VN."}, "notes": ["The spectrum is that of independent particles, without local fields or spin–orbit coupling. The free electrons' damping isn't calculated, but taken as 0.1 eV. The transitions between bands are smeared by 0.1 eV, and their lifetimes, which would smooth peaks and dips, are left out.", "A reflectance is a flat surface's at normal incidence, and the colour is that of its mirror reflection in daylight. They and ε are means over polarisations. The film is free-standing and has that mean ε, and the sunlight is AM1.5G. The sphere is far smaller than the wavelength, and a value for a range is a mean over photon energy. The dip is the lowest clear local minimum from 390 to 750 nm, and its place is only rough.", "The remaining notes are on the crystal's structure and ground state.", "r²SCAN+rVV10 puts Cu's and Ag's filled d levels too high, so such a compound's gap is typically 0.6 to 1.1 eV too narrow, and can close."], "caution": "Some of these results are doubtful; see the notes after them.", "structure": {"cell": {"a": 7.161, "b": 4.203, "c": 7.193, "beta": 109.11}, "sites": [["Ag", "1a", 0, 0, 0], ["Bi", "1f", 0, 0.5, 0.5], ["Sn", "1e", 0.5, 0.5, 0], ["Sn", "1g", 0.5, 0, 0.5], ["Se", "2m", 0.2427, 0, 0.7581], ["Se", "2n", 0.243, 0.5, 0.2423]], "relaxed_in": "r²SCAN+rVV10", "starting_structure": "a calculated one from the Alexandria database"}, "values": {"unscreened_plasma_energy_of_free_electrons_eV": null, "polarisation_of_plasmon_and_onset": "none, as they are those of the mean ε", "lowest_plasmon_eV": null, "interband_onset_eV": null, "reflectance_percent": {"450 nm": 54, "550 nm": 57, "633 nm": 60, "650 nm": 61}, "permittivity_at_633_nm": {"ε1": -0.43, "ε2": 30}, "dip_in_reflectance": {"wavelength_nm": 440, "reflectance_percent": 54}, "interband_ε2": {"0.5 eV": 12, "0.75 eV": 18, "1 eV": 32, "1.25 eV": 33, "1.5 eV": 39, "2 eV": 29, "3 eV": 19, "5 eV": 4.7}, "plasmonic_quality_−ε1/ε2_at_633_nm": 0.01, "colour_CIELAB": {"L*": 80, "a*": 2, "b*": 3, "C*": 3}, "sunlight_absorbed_by_an_opaque_piece_percent": 42, "daylight_through_a_10_nm_film_percent": 18, "width_of_hyperbolic_range_eV": 0.0, "absorption_of_a_small_sphere_in_water_um2_per_um3": {"400 to 700 nm": 12, "700 to 1350 nm": 2.7}, "mean_interband_ε2_from_800_to_2500_nm": 28}, "ground_state": {"method": "r²SCAN+rVV10", "program": "dft", "energy_above_hull_meV_per_atom": 49, "magnetic_order": "none"}, "notes_on_the_results": {"notes": ["In this method it is a semimetal, whose few free carriers depend on how the Fermi level is smeared. Their plasma energy comes out about 1.4 eV (1.6 along b, 1.4 at 49° from c and 1.1 at 30° from a), which is too rough to count as a value, and the plasmon gets none either.", "Up to 8 eV, the mean ε₂ of the transitions between bands has a local peak of 40 at 1.6 eV. It is already over 1 at 0.3 eV, the lowest energy that is looked at, so no onset is given.", "At 633 nm, by axis, ε is −6.1 + 34i at 28° from a, 0.22 + 31i along b and 4.6 + 27i at 47° from c. Depending on the polarisation, the reflectance runs from 56 to 65%, a contrast of 9 points.", "The absorption of a small sphere of it in water has no strong, clear peak between 0.5 and 5 eV, but rises to 109 μm² per μm³ by 5 eV. The sphere's plasmon needs ε₁ near −3.5 and a small ε₂.", "From 1.78 eV to 2.81 eV, ε₁ is negative for one polarisation and positive for another, and that is the widest of several such stretches. But to count as hyperbolic it has to be larger in size than ε₂ in both, and no such range is 0.05 eV wide. Within that stretch it comes nearest at 2.07 eV, where ε is −5.2 + 28i at 31° from a and 4.5 + 24i at 50° from c.", "The remaining notes are on the crystal's structure and ground state.", "Spin–orbit coupling takes the ground state's density of states at the Fermi level from 0.08 to 0.11 per eV per atom."]}, "run_times": {"this_property": ["r²SCAN+rVV10 single point with independent-particle optics (8 atoms, 288 k-points, 72-point k-mesh for the optics, 120 bands, k·p interpolation between the k-points): 44 s on 16 vCPUs (Intel Xeon)."]}}